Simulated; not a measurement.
{"formula": "La3TiSe6", "space_group": "Cmc2_1", "property": "magnetic ordering temperature, exchange couplings and magnons", "method": {"name": "r²SCAN linear response, with a classical Monte Carlo", "program": "The DFT code and UppASD 6.0.2"}, "notes": ["These values belong to the calculated collinear order, which may well not be the real one, and another order would have others.", "The spins are turned slightly, with all the electrons free to relax, and the energy is mapped on E = −Σ J e·e over pairs of unit vectors, so a positive J favours parallel spins.", "The Curie–Weiss temperature is much rougher than an ordering temperature, and can have the wrong sign where couplings compete.", "A coupling's neighbours are the number of such pairs that an atom of its first site has, on average.", "With the same couplings, quantum spins S would have mean-field and Curie–Weiss temperatures (S + 1)/S times as large as these classical ones.", "The remaining notes are on the crystal's structure and ground state.", "Without a U, the gap in r²SCAN+rVV10 of a compound with moments on an open d shell can be several times too narrow.", "r²SCAN+rVV10 can choose the wrong magnetic order, or give one to a crystal that really has none."], "caution": "Some of these results are doubtful; see the notes after them.", "structure": {"cell": {"a": 11.615, "b": 14.354, "c": 7.078}, "sites": [["La", "4a", 0, 0.101, 0], ["La", "8b", 0.183, 0.4004, 0.0823], ["Ti", "4a", 0, 0.301, 0.6223], ["Se", "4a", 0, 0.2787, 0.2742], ["Se", "4a", 0, 0.4603, 0.7713], ["Se", "8b", 0.1619, 0.0271, 0.2915], ["Se", "8b", 0.1655, 0.2369, 0.7941]], "relaxed_in": "r²SCAN+rVV10", "starting_structure": "a calculated one from the Alexandria database"}, "values": {"curie_temperature_K": 10, "mean_field_temperature_K": 14, "curie_weiss_temperature_K": 14, "model_keeps_the_order": true, "magnon_bandwidth_meV": 11, "spin_wave_stiffness_meV_Å2": 58, "exchange_stiffness_pJ_per_m": 0.08, "mean_spins_with_what_they_induce_μB": {"Ti": 1.0}, "chief_couplings": [{"pair": "Ti–Ti", "distance_Å": 6.72, "neighbours": 2, "J_meV": 0.48}, {"pair": "Ti–Ti", "distance_Å": 6.96, "neighbours": 2, "J_meV": 0.51}, {"pair": "Ti–Ti", "distance_Å": 6.96, "neighbours": 2, "J_meV": 0.34}, {"pair": "Ti–Ti", "distance_Å": 7.08, "neighbours": 2, "J_meV": 0.27}, {"pair": "Ti–Ti", "distance_Å": 9.23, "neighbours": 2, "J_meV": 0.11}, {"pair": "Ti–Ti", "distance_Å": 9.23, "neighbours": 2, "J_meV": 0.08}]}, "ground_state": {"method": "r²SCAN+rVV10", "program": "dft", "energy_above_hull_meV_per_atom": 106, "magnetic_order": "ferromagnetic", "kind_of_order_is_decided_in_this_method": false}, "notes_on_the_results": {"notes": ["In this calculation it is an insulator, with a gap of 0.47 eV. That is judged on a k-mesh, between whose points so narrow a gap may close.", "All of one atom's couplings add up to: Ti +3.52 meV. The model fades them out between 7 and 14 Å, and each sum is of the faded ones, though the chief couplings are given whole. Pairs that the crystal's symmetry relates have different couplings in this order, which no Heisenberg model on a rigid lattice would give. One cause may be that the order strains the cell, so that the pairs' lengths differ from those listed by up to 0.11 Å. The couplings are therefore averaged for all but the magnons, and then add up to: Ti +3.52 meV.", "In the model this order is stable against every small turn, so no spiral, canting or other order lies lower.", "The magnons are from linear spin-wave theory without anisotropy. Their stiffness is the geometric mean of three principal values that run from 46 to 70 meV Å².", "The response is on a k-mesh of 32 points, with a smearing of 0.05 eV.", "The remaining notes are on the crystal's structure and ground state.", "The magnetic order is undecided, since an order that lay near or below parallel spins in rougher runs has no final run on this structure.", "A distortion to a lower symmetry shifts atoms by up to 0.06 Å, which is averaged out in the structure that is given."]}, "run_times": {"this_property": ["r²SCAN single point (40 atoms, 12 k-points, spin-polarised, light settings): 19 s on 16 vCPUs (AMD EPYC).", "r²SCAN single point with exchange couplings (40 atoms, 32 k-points, spin-polarised): 7.4 min on 60 vCPUs (Intel Xeon).", "UppASD, classical Heisenberg Monte Carlo temperature scan with the model's ground state and spin waves (4 spins and 80 couplings per cell, supercells of some thousands of spins): 86 s on 2 vCPUs (AMD EPYC).", "Together these used 7.5 vCPU-hours."]}}